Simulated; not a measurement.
{"formula": "Cd(OH)F", "space_group": "P2_12_12_1", "property": "relaxed structure and formation energy", "method": {"name": "r²SCAN", "program": "dft", "known_error": "On oxides and halides in our tests, it missed measured formation enthalpies by 0.07 eV per atom and volumes by 1% on average. Its competing phases and elements may have used any of our builds. Put on one zero, their energies agreed within 0.13 meV per atom in nine of ten, but about one magnetic run in fifty ended in another state."}, "notes": ["A learned potential took the relaxation's first steps, and DFT finished it. No distortion of lower symmetry was looked for, except any that an order of spins or orbitals brings, so the crystal may be unstable against one.", "The hull is built from a list of measured and predicted phases of these elements, in the same method. Most of those were relaxed by a learned potential and then loosely by DFT, which in a few left the potential's cell as it was.", "The formation energy leaves out zero-point energy, which matters with so much hydrogen.", "The formation energy is relative to hcp Cd, O₂ molecules, H₂ molecules and F₂ molecules.", "The gap in r²SCAN is typically 20 to 30% too narrow, by our tests."], "structure": {"cell": {"a": 4.815, "b": 5.556, "c": 6.855}, "sites": [["Cd", "4a", 0.2352, 0.0148, 0.1259], ["O", "4a", 0.0108, 0.3751, 0.1217], ["H", "4a", 0.1717, 0.4823, 0.1179], ["F", "4a", 0.0263, 0.3474, 0.6256]], "relaxed_in": "r²SCAN", "before_relaxation": {"source": "a calculated one from the Open Quantum Materials Database", "space_group": "P2_12_12_1", "cell": {"a": 4.752, "b": 5.578, "c": 6.794}, "sites": [["Cd", "4a", 0.2346, 0.0173, 0.1265], ["O", "4a", 0.0133, 0.3769, 0.1216], ["H", "4a", 0.1793, 0.4853, 0.1182], ["F", "4a", 0.039, 0.3519, 0.6246]]}}, "values": {"formation_energy_eV_per_atom": -1.697, "energy_above_hull_meV_per_atom": 0, "cohesive_energy_eV_per_atom": 3.48, "band_gap_eV": 2.6, "gap_is_direct": false, "least_direct_gap_eV": 2.66, "density_g_per_cm3": 5.38, "volume_Å3_per_atom": 11.46, "magnetic_order": "none", "dimensions_of_bonding": 3, "is_polar": false, "nearest_neighbours_Å": {"O–H": 0.98, "H–F": 1.74, "Cd–O": 2.24}, "neighbours": {"Cd": "3 O (2 at 2.24 and 1 at 2.28 Å) and 3 F (1 at 2.32, 1 at 2.33 and 1 at 2.34 Å) [CdO₃F₃ octahedron, angles 82 to 98°]", "O": "1 H at 0.98 Å and 3 Cd (2 at 2.24 and 1 at 2.28 Å)", "H": "1 O at 0.98 Å, facing 1 F at 1.74 Å (O–H···F 174°)", "F": "1 H at 1.74 Å (bonded to another atom) and 3 Cd (1 at 2.32, 1 at 2.33 and 1 at 2.34 Å)"}, "shortest_distances_of_other_pairs_Å": {"Cd–Cd": 3.43}, "lowest_mixture_of_other_formulas": [{"formula": "Cd(OH)2", "space_group": "Cm", "share_of_atoms": 0.625, "formation_energy_eV_per_atom": -1.159, "structure_is_from": "the Materials Project"}, {"formula": "CdF2", "space_group": "Fm-3m", "share_of_atoms": 0.375, "formation_energy_eV_per_atom": -2.495, "structure_is_from": "the Materials Project"}], "energy_above_that_mixture_meV_per_atom": -37}, "notes_on_the_results": {"notes": ["Through its 3 O and 3 F, Cd shares edges with 2 Cd, and corners with 8 Cd (Cd–O/F–Cd 122 to 128°).", "Another structure of this formula, one from the Materials Project in space group Pmn2_1, lies 9 meV per atom above the crystal.", "The relaxed crystal is itself among the listed phases, one from OQMD.", "No moments survive from a start with parallel spins.", "The band gap is indirect, from a point near k = (0.43, 0, 0) to Γ. The least direct gap lies at Γ. Here k is in the reciprocal axes of the conventional cell."]}, "run_times": {"relaxation_and_ground_state": ["The learned potential PET-MAD, first guess at the structure, which DFT may not use (16 atoms): 14 s on 4 vCPUs (AMD EPYC).", "r²SCAN single point, 2 runs (16 atoms): 20 s (48 k-points, spin-polarised) and 28 s (200 k-points) on 4 vCPUs (Intel Xeon).", "r²SCAN relaxation (16 atoms, 48 k-points, 6 steps): 22 s on 4 vCPUs (Intel Xeon).", "r²SCAN single point with band energies (16 atoms, 48 k-points, bands at 91 k-points): 12 s on 16 vCPUs (Intel Xeon).", "r²SCAN single point with band energies, 2 runs (16 atoms, 48 k-points): 12 s (bands at 6 k-points) and 15 s (bands at 27 k-points) on 4 vCPUs (Intel Xeon).", "Together these used 11 vCPU-minutes."]}}